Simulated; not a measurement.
{"formula": "LaNiPdSnSb", "space_group": "P4/nmm", "property": "optical response and colour of a metal", "method": {"name": "r²SCAN", "program": "dft", "known_error": "In our tests on 21 metals, its reflectance near 633 nm missed the measured one by 4 percentage points in the median, but by 19 to 28 in copper, TiN and AuAl₂, and in an earlier test by 38 in VN."}, "notes": ["The spectrum is that of independent particles, without local fields or spin–orbit coupling. The free electrons' damping isn't calculated, but taken as 0.1 eV. The transitions between bands are smeared by 0.1 eV, and their lifetimes, which would smooth peaks and dips, are left out.", "A reflectance is a flat surface's at normal incidence, and the colour is that of its mirror reflection in daylight. They and ε are means over polarisations. The film is free-standing and has that mean ε, and the sunlight is AM1.5G. The sphere is far smaller than the wavelength, and a value for a range is a mean over photon energy. The dip is the lowest clear local minimum from 390 to 750 nm, and its place is only rough.", "r²SCAN misplaces the f levels of La, so the transitions from or to them are unreliable.", "The lowest plasmon is taken as the first energy at which ε₁ rises through zero with an ε₂ under 2, or under 5 if that zero is sharp. The strongest peak of energy loss can lie far higher. Over 8 eV ε₁ often grazes zero, so the plasmon can be many eV wide, and another zero could have counted. Its energy hasn't been tested against measurement."], "values": {"unscreened_plasma_energy_of_free_electrons_eV": 4.39, "least_unscreened_plasma_energy_over_polarisations_eV": 3.85, "polarisation_of_plasmon_and_onset": "across c", "lowest_plasmon_eV": 14.3, "interband_onset_eV": null, "reflectance_percent": {"450 nm": 39, "550 nm": 45, "633 nm": 43, "650 nm": 44}, "permittivity_at_633_nm": {"ε1": 2.2, "ε2": 12}, "dip_in_reflectance": {"wavelength_nm": 460, "reflectance_percent": 38}, "interband_ε2": {"0.5 eV": 39, "0.75 eV": 31, "1 eV": 22, "1.25 eV": 15, "1.5 eV": 14, "2 eV": 12, "3 eV": 11, "5 eV": 7.8}, "colour_CIELAB": {"L*": 72, "a*": -2, "b*": 6, "C*": 6}, "sunlight_absorbed_by_an_opaque_piece_percent": 47, "daylight_through_a_10_nm_film_percent": 34, "width_of_hyperbolic_range_eV": 0.0, "absorption_of_a_small_sphere_in_water_um2_per_um3": {"400 to 700 nm": 18, "700 to 1350 nm": 8.7}, "mean_interband_ε2_from_800_to_2500_nm": 23}, "structure": {"origin_choice": 2, "cell": {"a": 4.509, "c": 10.445}, "sites": [["La", "2c", 0.25, 0.25, 0.2478], ["Ni", "2c", 0.25, 0.25, 0.6202], ["Pd", "2a", 0.75, 0.25, 0], ["Sn", "2b", 0.75, 0.25, 0.5], ["Sb", "2c", 0.25, 0.25, 0.8579]], "relaxed_in": "r²SCAN", "starting_structure": "a calculated one from the Open Quantum Materials Database"}, "ground_state": {"method": "r²SCAN", "program": "dft", "energy_above_hull_meV_per_atom": 9, "magnetic_order": "none"}, "notes_on_the_results": {"notes": ["The free electrons' plasma energy is 4.39 eV (4.6 across c and 3.8 along c). The plasmon is given for light polarised across c, where the crystal conducts best. That polarisation's ε₁ first rises through zero at 1.42 eV, but with an ε₂ of 15 that is too damped to count as a plasmon. The lowest zero that is sharp, or has little loss, is the plasmon at 14.30 eV.", "For light polarised across c, the ε₂ of the transitions between bands is already over 1 at 0.3 eV, the lowest energy that is looked at, so no onset is given. A clear window, in which it stays under 1 just above the plasmon, is looked for only where the plasmon lies under 5 eV.", "The absorption of a small sphere of it in water has no strong, clear peak between 0.5 and 5 eV, but rises to 56 μm² per μm³ by 5 eV. The sphere's plasmon needs ε₁ near −3.5 and a small ε₂.", "From 3.87 eV to 5.05 eV, ε₁ is negative for one polarisation and positive for another, and that is the widest of several such stretches. But to count as hyperbolic it has to be larger in size than ε₂ in both, and no such range is 0.05 eV wide. Within that stretch it comes nearest at 4.18 eV, where ε is −2.0 + 11i across c and 1.6 + 8.8i along c."]}, "run_times": {"this_property": ["r²SCAN single point with independent-particle optics (10 atoms, 294 k-points, 147-point k-mesh for the optics, 183 bands, k·p interpolation between the k-points): 1.8 min on 4 vCPUs (AMD EPYC)."]}}